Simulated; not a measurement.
{"formula": "NaInAs", "space_group": "C2/m", "property": "spin–orbit splittings at the band edges", "method": {"name": "r²SCAN with spin–orbit coupling", "program": "dft", "known_error": "In our tests on 11 semiconductors with no atom heavier than tellurium, r²SCAN's split-off energies were typically 5% under the measured ones (in Carrier and Wei, arXiv:cond-mat/0403409), while its gaps are usually too narrow, and its spin splittings have had only one test against measurement (Sakano et al., arXiv:1205.3005)."}, "notes": ["The bands, and so the gap, were made self-consistent with spin–orbit coupling, with no atom moved.", "The crystal has an inversion, which with time reversal keeps every level twofold, so no band's spins are split.", "Coordinates of k are in the reciprocal axes of the conventional cell."], "caution": "The crystal's structure or ground state is in some doubt; see the notes after the results.", "structure": {"cell": {"a": 10.338, "b": 4.206, "c": 7.444, "beta": 101.14}, "sites": [["Na", "4i", 0.1237, 0, 0.3399], ["In", "4i", 0.3796, 0, 0.0598], ["As", "4i", 0.1789, 0, 0.7451]], "relaxed_in": "r²SCAN+rVV10", "starting_structure": "a guess, made by putting other elements into another crystal's structure, and relaxing or resizing it with learned potentials"}, "values": {"r²SCAN_gap_without_the_coupling_eV": 0.58, "r²SCAN_gap_with_the_coupling_eV": 0.57, "valence_top_at": "zone-boundary point k = (1, 0, 0)", "conduction_bottom_at": "near k = (0.55, 0, −0.16)", "valence_spin_splitting_meV": 0, "valence_spin_splitting_coefficient_α_eV_Å": 0, "conduction_spin_splitting_meV": 0, "conduction_spin_splitting_coefficient_α_eV_Å": 0}, "ground_state": {"method": "r²SCAN+rVV10", "program": "dft", "energy_above_hull_meV_per_atom": 0, "magnetic_order": "none"}, "notes_on_the_results": {"notes": ["Without the coupling, neither edge is a threefold level that lies clear of the other bands, so no split-off energy is given.", "The remaining notes are on the crystal's structure and ground state.", "At its size, the gap in r²SCAN+rVV10 is typically 20 to 40% too narrow, by our tests, and can be under half the real one."]}, "run_times": {"this_property": ["r²SCAN single point, 2 runs (6 atoms): 6 s (60 k-points) and 15 s (240 k-points) on 4 vCPUs (Intel Xeon).", "r²SCAN single point with band energies (6 atoms, 162 k-points, bands at 235 k-points): 7 s on 16 vCPUs (Intel Xeon).", "r²SCAN single point with band energies, 4 runs (6 atoms, 162 k-points): from 8 s to 12 s (both of those: bands at 11 k-points) on 4 vCPUs (Intel Xeon), summing to 38 s.", "r²SCAN+SOC single point with band energies (6 atoms, 98 k-points, with a search for the band edges over many further k-points): 14 s on 16 vCPUs (Intel Xeon).", "Together these used 9.5 vCPU-minutes."]}}